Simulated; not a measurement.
{"formula": "Ba2AgAu2", "space_group": "C2/m", "property": "Mössbauer parameters", "of": {"nucleus": "197Au"}, "method": {"name": "r²SCAN", "program": "dft", "known_error": "Those of linear gold(I) were 11 to 38% too small, and those of square-planar gold(III) up to 1.9 mm/s off, most of all where the measured one is near zero."}, "notes": ["Spin–orbit coupling is left out, which can move the gradients at and beside Au. In our tests it moved some heavy elements' by next to nothing, and Bi's in Bi₂Se₃ by over half.", "Where the asymmetry is near 1, the signs and Vzz's axis say little.", "The line was fitted to shifts from −1.47 to +2.45 mm/s, so one outside that range may be further off."], "structure": {"cell": {"a": 11.983, "b": 4.739, "c": 12.407, "beta": 118.12}, "sites": [["Ba", "4i", 0.0866, 0, 0.3944], ["Ba", "4i", 0.3113, 0, 0.8589], ["Ag", "4i", 0.4123, 0, 0.1799], ["Au", "4i", 0.0516, 0, 0.918], ["Au", "4i", 0.3712, 0, 0.388]], "relaxed_in": "r²SCAN", "starting_structure": "a calculated one from the Alexandria database"}, "values": {"sites": {"Au1": {"isomer_shift_mm_per_s": null, "quadrupole_splitting_mm_per_s": 2.56, "Vzz_1e21_V_per_m2": 24.0, "asymmetry": 0.15, "Vzz_axis": "at 86° to its shortest bond (to Ag)"}, "Au2": {"isomer_shift_mm_per_s": null, "quadrupole_splitting_mm_per_s": 1.58, "Vzz_1e21_V_per_m2": 13.0, "asymmetry": 0.97, "Vzz_axis": "along b"}}}, "ground_state": {"method": "r²SCAN", "program": "dft", "energy_above_hull_meV_per_atom": 14, "magnetic_order": "none"}, "notes_on_the_results": {"notes": ["The parameters are for atoms at rest. Velocities are for the γ ray of 77.3 keV. The splitting has the sign of eQVzz, for the ground level's tabulated quadrupole moment Q of +547 mb (Stone, IAEA, INDC(NDS)-0833, 2021). A site's number counts its element's sites in the structure's order.", "At Au1 the isomer shift comes out as +5.94 mm/s.", "At Au2 the isomer shift comes out as +6.38 mm/s.", "By Löwdin's projections in the DFT code, Au1's d orbitals hold 9.75 electrons, and dxy + dx²−y² − (dxz + dyz)/2 − dz² is 0.00, with z along the axis of Vzz; Au2's d orbitals hold 9.74 electrons, and dxy + dx²−y² − (dxz + dyz)/2 − dz² is 0.00, with z along the axis of Vzz. These counts move charge from anions to cations, so they compare only between sites with like neighbours, and to about 0.03 electron. A positive imbalance makes Vzz more positive, but uneven p orbitals, which aren't counted, often outweigh it.", "The isomer shift is against a source in Pt, from the density at the nucleus by a straight line that is fitted to the measured shifts of 12 sites. It misses those by nearly a fifth of their range, so the shift isn't given as a value."]}, "run_times": {"this_property": ["r²SCAN single point with electric field gradients (10 atoms, 1,512 k-points): 68 s on 16 vCPUs (Intel Xeon).", "r²SCAN single point with electric field gradients on a coarser k-mesh as a check (10 atoms, 588 k-points): 2.0 min on 4 vCPUs (Intel Xeon).", "r²SCAN single point (10 atoms, 405 k-points): 32 s on 16 vCPUs (AMD EPYC).", "Together these used 35 vCPU-minutes."]}}